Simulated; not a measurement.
{"formula": "Au7Bi2", "space_group": "R-3m", "property": "optical response and colour of a metal", "method": {"name": "r²SCAN", "program": "dft", "known_error": "In our tests on 21 metals, its reflectance near 633 nm missed the measured one by 4 percentage points in the median, but by 19 to 28 in copper, TiN and AuAl₂, and in an earlier test by 38 in VN."}, "notes": ["The spectrum is that of independent particles, without local fields or spin–orbit coupling. The free electrons' damping isn't calculated, but taken as 0.1 eV. The transitions between bands are smeared by 0.1 eV, and their lifetimes, which would smooth peaks and dips, are left out.", "A reflectance is a flat surface's at normal incidence, and the colour is that of its mirror reflection in daylight. They and ε are means over polarisations. The film is free-standing and has that mean ε, and the sunlight is AM1.5G. The sphere is far smaller than the wavelength, and a value for a range is a mean over photon energy.", "r²SCAN puts the filled d bands of Au too high, so any transitions from them begin too low, in a true metal by some tenths of an eV.", "The lowest plasmon is taken as the first energy at which ε₁ rises through zero with an ε₂ under 2, or under 5 if that zero is sharp. The strongest peak of energy loss can lie far higher. Over 8 eV ε₁ often grazes zero, so the plasmon can be many eV wide, and another zero could have counted. Its energy hasn't been tested against measurement."], "values": {"unscreened_plasma_energy_of_free_electrons_eV": 2.58, "least_unscreened_plasma_energy_over_polarisations_eV": 2.48, "polarisation_of_plasmon_and_onset": "none, as they are those of the mean ε", "lowest_plasmon_eV": 10.69, "interband_onset_eV": null, "reflectance_percent": {"450 nm": 55, "550 nm": 57, "633 nm": 64, "650 nm": 65}, "permittivity_at_633_nm": {"ε1": -8.3, "ε2": 23}, "interband_ε2": {"0.5 eV": 79, "0.75 eV": 63, "1 eV": 43, "1.25 eV": 36, "1.5 eV": 39, "2 eV": 22, "3 eV": 13, "5 eV": 6.0}, "plasmonic_quality_−ε1/ε2_at_633_nm": 0.36, "colour_CIELAB": {"L*": 81, "a*": 3, "b*": 3, "C*": 4}, "sunlight_absorbed_by_an_opaque_piece_percent": 38, "daylight_through_a_10_nm_film_percent": 22, "width_of_hyperbolic_range_eV": 0.0, "absorption_of_a_small_sphere_in_water_um2_per_um3": {"400 to 700 nm": 15, "700 to 1350 nm": 3.8}, "mean_interband_ε2_from_800_to_2500_nm": 49}, "structure": {"cell": {"a": 5.625, "c": 41.733}, "sites": [["Au", "3a", 0, 0, 0], ["Au", "6c", 0, 0, 0.1125], ["Au", "6c", 0, 0, 0.2212], ["Au", "9d", 0.5, 0, 0.5], ["Au", "18h", 0.1653, 0.8347, 0.7222], ["Bi", "6c", 0, 0, 0.3531], ["Bi", "6c", 0, 0, 0.4325]], "relaxed_in": "r²SCAN", "starting_structure": "a calculated one from the Alexandria database"}, "ground_state": {"method": "r²SCAN", "program": "dft", "energy_above_hull_meV_per_atom": 47, "magnetic_order": "none"}, "notes_on_the_results": {"notes": ["The free electrons' plasma energy is 2.58 eV (2.6 across c and 2.5 along c). The mean ε₁ first rises through zero at 0.51 eV, but with an ε₂ of 83 that is too damped to count as a plasmon. The lowest zero that is sharp, or has little loss, is the plasmon at 10.69 eV.", "The mean ε₂ of the transitions between bands is already over 1 at 0.3 eV, the lowest energy that is looked at, so no onset is given. A clear window, in which it stays under 1 just above the plasmon, is looked for only where the plasmon lies under 5 eV.", "At 633 nm, depending on the polarisation, it reflects 64% across c and 62% along c, a contrast of 2 points.", "The absorption of a small sphere of it in water has no strong, clear peak between 0.5 and 5 eV, but rises to 88 μm² per μm³ by 5 eV. The sphere's plasmon needs ε₁ near −3.5 and a small ε₂.", "From 0.3 eV, the lowest energy that is looked at, to 0.87 eV, ε₁ is negative for one polarisation and positive for another, and that is the widest of several such stretches. But to count as hyperbolic it has to be larger in size than ε₂ in both, and no such range is 0.05 eV wide. Within that stretch it comes nearest at 0.43 eV, where ε is −15 + 101i across c and 14 + 93i along c.", "The remaining notes are on the crystal's structure and ground state.", "Spin–orbit coupling takes the ground state's density of states at the Fermi level from 0.18 to 0.24 per eV per atom."]}, "run_times": {"this_property": ["r²SCAN single point with independent-particle optics (18 atoms, 200 k-points, 272 bands, k·p interpolation between the k-points): 2.3 min on 16 vCPUs (AMD EPYC)."]}}